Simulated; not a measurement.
{"material": "amorphous SiO₂/largely crystalline HfO₂ with an oxide layer of 75% Gd and 25% V", "family": "dipole layers between amorphous silica and largely crystalline hafnia", "design": {"dopant": "V", "codopant": "Gd", "share": 75}, "added_cations_1e14_per_cm2": {"Gd": 5.44, "V": 1.81}, "method": "Learned potentials made this structure. NEP89 quenched the two films, and PET-MAD relaxed them, and then, with every mass set to 25 u, melted the middle of the stack at 5000 K, held it at 3200 K for 4.5 ps, cooled it to 1400 K in 9 ps and then to 100 K, and relaxed it. r²SCAN in VASP at 420 eV (PAW, Γ point, dipole correction) then relaxed it for up to 12 steps, towards 0.12 eV/Å. Atoms tagged 0 stayed where the potentials put them, and those tagged 2 moved as one body. A threshold shift is the vacuum step of a blank, which is the same stack with a layer of HfO₂, less this stack's. The learned potential is poor for open 4f shells, so it melted Y in place of Gd, and only the DFT relaxation tells the two apart. There Gd is trivalent, with its 4f electrons held in the core, so their levels are left out of the gap. Our DFT code has no PAW file of Eu, Gd or Yb with 4f in the core, so VASP calculated these cells. The undoped ones are our DFT code's.", "check_against_measurements": "This method missed its check: for six elements, differences between mean shifts were 0.32 V off, where 0.25 was allowed and predicting no change gives 0.44. That supports a large change's direction, and not its size. The other quantities are unchecked. Measured with Gd alone, in other stacks: about −0.35 V from a cap of unknown dose, though +0.11 V without the gate's silicon overlayer (Caraveo-Frescas et al., Applied Physics Letters, 2012). No measured shift was compared for V.", "limits": "There is no silicon channel, gate metal or fixed charge, and the layer was put at the interface by hand. The potentials have no explicit long-range electrostatics. PET-MAD's energies favour large dipoles more than r²SCAN's do, so it probably exaggerates differences between layers. The slab's free faces can set its gap. The melt's height is fixed by an assumed volume for each oxide, which the added thickness mostly repeats.", "note": "This is one small glass. Its step scatters from glass to glass by 0.6 to 1.2 V, depending on the layer, so only the mean of many is a prediction. A state's shares are of its weight inside VASP's PAW spheres, and another division would give other shares.", "zero_of_the_shifts": "The blank only adds HfO₂ to HfO₂, which should shift nothing, yet its vacuum step lies 0.26 ± 0.05 V from that of the stack with no layer, for an unknown cause. So the zero of these shifts is unsure by about that much, and those from the blank were mostly more negative than the measured ones.", "threshold_shift_of_all_cells_V": {"mean": -0.349, "standard_error": 0.066, "cells": 128, "mean_from_the_stack_with_no_layer": -0.084}, "r2SCAN": {"vacuum_step_hafnia_less_silica_eV": -1.564, "slab_gap_eV": 3.154, "highest_filled_state_shares": {"Si": 0.0, "O": 0.91, "Hf": 0.09, "Gd": 0.0, "V": 0.0}, "lowest_empty_state_shares": {"Si": 0.0, "O": 0.17, "Hf": 0.05, "Gd": 0.03, "V": 0.76}, "threshold_shift_V": 0.056, "largest_force_left_eV_per_angstrom": 0.129, "dopants": {"Gd": {"effective_coordination_number": 5.58, "oxygen_bond_angstrom": 2.322, "share_of_its_oxygens_on_Si": 0.48, "share_of_its_oxygens_on_Hf": 0.39}, "V": {"effective_coordination_number": 3.85, "oxygen_bond_angstrom": 1.724, "share_of_its_oxygens_on_Si": 0.0, "share_of_its_oxygens_on_Hf": 0.5}}, "Si_O_Si_bridges": 42, "oxygens_on_one_Si": 12, "O_O_bonds": 0}, "structure_from_the_learned_potentials": {"cell_angstrom": [10.5, 10.5, 30.0], "elements": "Si O O O O O O Si O Si O O Si O Si Si O O O O O O O Si O Si Si Si O Si O O Si O Si O O O Si Si O O O O O O Si Si O O O O O O Si Si O O O O O Si Si O O O O Si O Si O Si O Hf Hf O Hf Hf Hf O O Hf Hf O O Hf Hf O Hf O O O O O O O Hf O Hf Hf O O O Hf O O O O O O Hf O O Hf O O O Hf O O O Hf O O O Hf O Hf O O O O O O O Hf Hf O Hf Hf O O O O O O Gd O O Gd O O O Gd O O Gd O O V V Gd O Gd O O", "tags": "0001010101010001011001101010100111000001011010011110001100101100101111101222212122212212112121222111122122112211111112222221122111212121122121111111111111111111111111", "positions_angstrom": [[4.192, 7.309, 6.491], [10.113, 2.678, 7.167], [5.676, 0.878, 5.369], [3.125, 2.95, 13.62], [7.445, 2.252, 6.874], [7.43, 4.561, 15.321], [2.158, 2.069, 6.645], [0.964, 8.248, 12.211], [2.629, 6.923, 6.263], [2.289, 1.692, 12.905], [1.363, 6.406, 8.591], [1.112, 7.798, 10.653], [7.486, 5.762, 8.825], [6.693, 7.176, 8.712], [5.198, 10.013, 6.188], [8.409, 0.31, 10.025], [8.448, 8.192, 6.624], [7.665, 5.099, 10.258], [5.653, 2.787, 13.363], [10.499, 6.681, 6.224], [5.989, 3.708, 5.501], [2.272, 5.392, 10.804], [7.6, 8.404, 12.411], [3.377, 1.341, 7.441], [8.852, 0.704, 13.34], [1.363, 6.176, 6.964], [10.206, 0.591, 12.473], [5.959, 2.256, 6.251], [5.48, 9.653, 12.977], [1.162, 3.162, 7.327], [6.44, 9.789, 7.209], [3.009, 0.417, 13.626], [1.049, 6.245, 10.166], [9.735, 0.44, 10.931], [8.837, 1.728, 7.472], [5.156, 6.067, 6.131], [8.263, 9.516, 9.027], [6.666, 4.734, 7.871], [5.213, 7.354, 9.329], [8.601, 7.27, 13.07], [4.788, 8.552, 5.585], [3.898, 3.444, 10.023], [4.716, 5.956, 9.908], [4.737, 2.256, 7.351], [7.083, 0.074, 10.98], [1.644, 3.34, 8.882], [6.424, 5.077, 6.277], [6.349, 9.272, 11.671], [2.261, 7.775, 12.99], [9.492, 0.248, 16.009], [0.677, 1.761, 13.091], [8.926, 6.031, 8.142], [8.643, 1.626, 9.079], [3.774, 10.405, 6.857], [3.801, 4.917, 10.699], [8.841, 4.856, 11.365], [4.245, 7.67, 8.088], [7.83, 5.786, 5.776], [5.446, 8.431, 10.568], [1.404, 4.589, 6.64], [10.1, 7.505, 12.616], [5.608, 8.471, 16.443], [8.938, 6.659, 6.631], [8.978, 0.225, 6.859], [0.674, 9.794, 12.596], [2.813, 1.052, 8.938], [10.206, 5.464, 10.677], [2.643, 2.423, 9.826], [2.373, 1.84, 11.293], [4.498, 3.929, 13.451], [2.38, 7.162, 18.409], [8.029, 9.513, 7.417], [7.094, 9.16, 16.744], [9.42, 1.526, 24.204], [4.172, 9.359, 23.104], [0.674, 7.92, 24.628], [5.921, 1.524, 24.205], [0.845, 3.14, 19.236], [9.42, 6.775, 24.203], [5.675, 2.084, 19.377], [2.422, 8.243, 22.811], [7.67, 9.362, 23.107], [2.422, 6.772, 24.201], [2.236, 4.499, 18.774], [0.668, 5.48, 24.57], [0.671, 4.109, 23.102], [9.429, 5.562, 20.539], [7.666, 5.482, 24.577], [2.244, 0.463, 20.502], [0.668, 9.532, 20.93], [7.672, 2.674, 24.631], [9.462, 4.19, 18.93], [5.922, 2.995, 22.815], [2.338, 9.625, 18.963], [7.672, 7.923, 24.631], [4.171, 7.92, 24.629], [7.67, 4.112, 23.105], [5.15, 7.635, 17.751], [8.172, 7.975, 18.234], [6.106, 0.45, 20.581], [0.728, 4.314, 20.972], [2.421, 2.992, 22.81], [4.169, 2.671, 24.629], [4.078, 8.542, 19.222], [7.666, 0.233, 24.579], [9.409, 0.273, 22.62], [2.902, 7.269, 15.788], [4.138, 10.036, 20.879], [0.674, 2.671, 24.628], [2.417, 0.268, 22.619], [2.584, 5.672, 20.486], [7.799, 4.323, 20.952], [6.109, 4.275, 18.12], [4.166, 3.438, 18.554], [0.427, 1.544, 20.436], [3.949, 5.085, 17.148], [4.704, 9.764, 15.986], [0.672, 9.359, 23.103], [9.42, 8.247, 22.816], [5.916, 0.272, 22.619], [0.668, 0.23, 24.572], [4.171, 4.11, 23.102], [2.418, 5.518, 22.618], [8.104, 2.03, 17.682], [7.634, 9.652, 21.021], [5.922, 6.772, 24.204], [5.915, 5.521, 22.617], [5.915, 5.44, 16.263], [4.493, 2.164, 16.9], [3.865, 7.214, 20.573], [4.172, 0.229, 24.575], [2.745, 2.047, 19.402], [5.922, 8.245, 22.816], [7.914, 1.586, 20.325], [9.409, 5.522, 22.618], [7.502, 3.335, 19.251], [9.36, 0.203, 20.542], [9.421, 2.996, 22.816], [2.421, 1.523, 24.202], [0.696, 8.289, 19.076], [4.171, 5.478, 24.574], [9.483, 9.55, 18.897], [5.8, 9.82, 18.969], [3.992, 4.274, 20.675], [4.721, 4.782, 14.76], [8.27, 5.767, 12.633], [7.853, 2.817, 13.849], [9.986, 7.392, 17.646], [5.623, 7.396, 15.239], [4.636, 1.366, 14.787], [1.067, 5.427, 16.363], [4.399, 4.886, 12.186], [9.518, 3.026, 15.468], [7.954, 9.782, 14.674], [8.849, 3.403, 11.994], [7.571, 6.431, 17.136], [9.273, 5.694, 16.02], [0.435, 2.033, 17.587], [8.617, 7.488, 14.674], [9.543, 1.802, 16.631], [2.504, 6.119, 16.896], [3.791, 8.603, 14.075], [6.789, 1.081, 15.207], [6.205, 0.872, 17.367], [0.634, 6.801, 20.36], [8.274, 7.012, 19.913]]}, "structure_after_r2SCAN": {"cell_angstrom": [10.5, 10.5, 30.0], "elements": "Si O O O O O O Si O Si O O Si O Si Si O O O O O O O Si O Si Si Si O Si O O Si O Si O O O Si Si O O O O O O Si Si O O O O O O Si Si O O O O O Si Si O O O O Si O Si O Si O Hf Hf O Hf Hf Hf O O Hf Hf O O Hf Hf O Hf O O O O O O O Hf O Hf Hf O O O Hf O O O O O O Hf O O Hf O O O Hf O O O Hf O O O Hf O Hf O O O O O O O Hf Hf O Hf Hf O O O O O O Gd O O Gd O O O Gd O O Gd O O V V Gd O Gd O O", "tags": "0001010101010001011001101010100111000001011010011110001100101100101111101222212122212212112121222111122122112211111112222221122111212121122121111111111111111111111111", "positions_angstrom": [[4.192, 7.309, 6.491], [10.113, 2.678, 7.167], [5.676, 0.878, 5.369], [2.85, 3.03, 13.548], [7.445, 2.252, 6.874], [7.083, 4.634, 15.354], [2.158, 2.069, 6.645], [0.829, 8.141, 12.27], [2.629, 6.923, 6.263], [2.139, 1.687, 12.866], [1.363, 6.406, 8.591], [0.705, 7.744, 10.685], [7.486, 5.762, 8.825], [6.693, 7.176, 8.712], [5.198, 10.013, 6.188], [8.398, 0.312, 10.027], [8.448, 8.192, 6.624], [7.597, 5.13, 10.278], [5.382, 2.876, 13.4], [10.499, 6.681, 6.224], [5.989, 3.708, 5.501], [2.188, 5.48, 10.814], [7.848, 8.268, 12.061], [3.377, 1.341, 7.441], [8.64, 0.692, 13.403], [1.363, 6.176, 6.964], [10.014, 0.501, 12.574], [5.959, 2.256, 6.251], [5.769, 9.409, 13.05], [1.162, 3.162, 7.327], [6.44, 9.789, 7.209], [2.966, 0.462, 13.574], [0.91, 6.216, 10.144], [9.681, 0.424, 10.992], [8.837, 1.728, 7.472], [5.156, 6.067, 6.131], [8.263, 9.516, 9.027], [6.666, 4.734, 7.871], [5.213, 7.354, 9.329], [8.628, 7.202, 13.055], [4.788, 8.552, 5.585], [3.805, 3.458, 10.196], [4.674, 5.963, 9.921], [4.737, 2.256, 7.351], [7.056, 0.062, 10.956], [1.644, 3.34, 8.882], [6.424, 5.077, 6.277], [6.495, 9.159, 11.608], [2.334, 7.909, 12.714], [9.05, 0.448, 16.142], [0.551, 1.62, 13.168], [8.926, 6.031, 8.142], [8.643, 1.626, 9.079], [3.774, 10.405, 6.857], [3.713, 4.991, 10.752], [8.763, 4.769, 11.361], [4.245, 7.67, 8.088], [7.83, 5.786, 5.776], [5.455, 8.418, 10.568], [1.404, 4.589, 6.64], [10.243, 7.162, 12.982], [5.303, 8.556, 16.567], [8.938, 6.659, 6.631], [8.978, 0.225, 6.859], [0.309, 9.599, 12.775], [2.813, 1.052, 8.938], [10.139, 5.31, 10.643], [2.595, 2.412, 9.848], [2.161, 1.797, 11.26], [4.234, 4.017, 13.491], [2.024, 7.425, 18.316], [8.029, 9.513, 7.417], [6.799, 9.24, 16.877], [9.06, 1.695, 24.329], [3.812, 9.528, 23.228], [0.313, 8.089, 24.752], [5.56, 1.693, 24.329], [0.515, 3.269, 19.375], [9.06, 6.944, 24.328], [5.345, 2.301, 19.607], [2.062, 8.412, 22.935], [7.309, 9.531, 23.231], [2.061, 6.941, 24.325], [1.914, 4.639, 18.951], [0.307, 5.648, 24.694], [0.311, 4.278, 23.226], [9.104, 5.68, 20.666], [7.306, 5.651, 24.701], [1.882, 0.598, 20.633], [0.32, 9.657, 21.059], [7.312, 2.843, 24.755], [9.149, 4.316, 19.102], [5.561, 3.164, 22.939], [1.968, 9.801, 19.085], [7.312, 8.092, 24.755], [3.81, 8.089, 24.754], [7.309, 4.281, 23.229], [4.799, 7.795, 17.893], [7.895, 8.031, 18.288], [5.747, 0.599, 20.704], [0.383, 4.447, 21.116], [2.061, 3.161, 22.934], [3.808, 2.84, 24.753], [3.701, 8.709, 19.311], [7.306, 0.402, 24.703], [9.049, 0.442, 22.744], [2.653, 7.355, 15.668], [3.776, 10.154, 21.015], [0.313, 2.84, 24.753], [2.056, 0.437, 22.743], [2.216, 5.773, 20.653], [7.469, 4.446, 21.089], [5.783, 4.415, 18.244], [3.843, 3.589, 18.748], [0.062, 1.651, 20.519], [3.628, 5.235, 17.284], [4.46, 9.859, 16.028], [0.311, 9.528, 23.227], [9.059, 8.416, 22.94], [5.556, 0.441, 22.743], [0.307, 0.399, 24.696], [3.81, 4.279, 23.226], [2.057, 5.687, 22.742], [7.78, 2.358, 17.703], [7.271, 9.812, 21.165], [5.561, 6.941, 24.328], [5.555, 5.69, 22.742], [5.618, 5.48, 16.359], [4.205, 2.287, 17.153], [3.421, 7.35, 20.608], [3.811, 0.398, 24.699], [2.408, 2.195, 19.579], [5.562, 8.414, 22.94], [7.598, 1.644, 20.259], [9.048, 5.691, 22.742], [7.172, 3.486, 19.386], [9.017, 0.283, 20.659], [9.06, 3.165, 22.94], [2.061, 1.692, 24.326], [0.372, 8.412, 19.136], [3.81, 5.647, 24.698], [9.133, 9.624, 19.025], [5.397, 10.012, 19.092], [3.649, 4.42, 20.874], [4.358, 4.707, 14.919], [8.266, 5.668, 12.685], [7.593, 2.885, 13.837], [9.692, 7.524, 17.688], [5.371, 7.444, 15.392], [4.282, 1.615, 15.015], [0.782, 5.554, 16.431], [4.242, 5.053, 12.28], [9.255, 3.205, 15.485], [7.543, 9.812, 14.668], [8.676, 3.299, 11.946], [7.268, 6.505, 17.187], [8.984, 5.78, 15.999], [0.129, 2.224, 17.691], [8.32, 7.559, 14.605], [9.231, 2.014, 16.71], [2.226, 6.298, 16.887], [3.747, 8.692, 14.004], [6.432, 1.2, 15.266], [6.006, 0.989, 17.49], [0.313, 6.909, 20.392], [7.973, 7.104, 19.981]]}, "run_times": ["melt and quench of 2 cells with the learned potential PET-MAD, 64 runs (166 atoms): 2,123 to 7,068 s each on 4 vCPUs (AMD EPYC, Intel Xeon).", "r²SCAN relaxation in VASP, 128 runs (166 atoms): 1,186 to 7,533 s each on 16 vCPUs (AMD EPYC, Intel Xeon).", "HSE06 single point in VASP, 4 runs (166 atoms): 1,596 to 2,105 s each on 16 vCPUs (AMD EPYC)."]}